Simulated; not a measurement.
{"formula": "CdS", "space_group": "P6_3mc", "property": "a dopant's or impurity's charge states, levels and formation energy", "of": {"defect": "Se on S's site"}, "series": ["Guests on S's site in CdS (P6_3mc)", "Se on S's site in different crystals"], "results": {"r²SCAN+rVV10": {"method": {"name": "r²SCAN+rVV10 supercell at one k-point, searched from several starting structures in PBEsol, corrected for its size, and set against HSE06's band edges, with the energies of the states that are stable or nearly so from a larger supercell of 96 atoms", "program": "VASP 6.6.1 for the supercells and the alignment of the band edges, and our DFT code for the host's permittivities, gap in HSE06 and competing phases, with our own scripts for the search, the relaxations and the size correction", "known_error": "As it's run here, against 16 measured levels of s and p elements on a site (12 in Si or Ge), this method was 0.09 eV off on average, or 7% of the gap (34% at worst), where guessing mid-gap is 31% off. That passed our mark. It gave no value for 2 more. The tests of the method as it's run here weren't blind: the calculation, and our rules for which values count, were refined after results on those cases had been seen, though nothing was fitted to them. Formation energies were checked only for 8 interstitial 3d metals in Si, and were 0.43 eV (16%) from measured ones on average, and mostly too low.", "formation_energies": "They are VASP's, all raised by 0.02 eV, which is our DFT code's difference from it on single points at a charge of 0, each with its own elements. That is because VASP's PAW files here are lighter."}, "values": {"host_band_gap_in_HSE06_eV": 2.23, "stable_charges": [0], "transition_levels": [], "formation_energy_with_fermi_level_at_valence_band_top_eV": {"+2": 0.61, "0": 0.03}, "formation_energy_with_fermi_level_in_mid_gap_eV": 0.03, "growth_for_these_energies": {"favours_the_defect": "most", "chemical_potentials_from_elements_at_0_K_eV": {"Se": 0.0, "S": -0.12}, "in_equilibrium_with": ["solid CdSe from the Materials Project"]}}, "bader_charges": {"method": "Bader's partition of r²SCAN+rVV10's density in our DFT code, on VASP's structures and spins, in units of e. They are usually much smaller than formal charges.", "by_the_cell's_charge": {"0": {"guest": -0.83, "atom_that_it_replaces": -0.94, "nearest_neighbours": [{"element": "Cd", "count": 4, "mean_charge": 0.91, "in_the_perfect_crystal": 0.94}]}}}, "second_code": {"method": "Our DFT code repeated the stable states in r²SCAN+rVV10 as single points on VASP's structures and spins, with its own PAW files and its own energies of the elements. It then searched each for a lower electronic state, with the spin free and the atoms held. The structures, the band edges, any change in a larger supercell and any hydrogen-like estimate are taken from the first calculation, so those aren't checked.", "formation_energy_from_the_elements_in_mid_gap": {"VASP_eV": 0.13, "dft_eV": 0.15, "difference_as_percent": 13.5}, "search_by_charge": {"0": "It found no state more than 0.05 eV lower."}}}, "HSE06": {"method": {"name": "HSE06 supercell at one k-point, with the atoms relaxed from where r²SCAN+rVV10 left them after a search in PBEsol, and corrected for its size, with r²SCAN+rVV10's changes of energy in a larger supercell of 96 atoms", "program": "Our DFT code, after the semilocal runs in VASP 6.6.1, with our own scripts for the search, the relaxations and the size correction", "known_error": "As it's run here, against 18 measured levels of s and p elements on a site (13 in Si or Ge), this method was 0.08 eV off on average, or 9% of the gap (36% at worst), and mostly too high, where guessing mid-gap is 32% off. That passed our mark. The tests of the method as it's run here weren't blind: the calculation, and our rules for which values count, were refined after results on those cases had been seen, though nothing was fitted to them."}, "values": {"host_band_gap_eV": 2.23, "stable_charges": [0], "transition_levels": []}}, "DD-RSH-CAM": {"method": {"name": "DD-RSH-CAM supercell at one k-point, with the atoms relaxed from where r²SCAN+rVV10 left them after a search in PBEsol, and corrected for its size, with r²SCAN+rVV10's changes of energy in a larger supercell of 96 atoms", "program": "Our DFT code, after the semilocal runs in VASP 6.6.1, with our own scripts for the search, the relaxations and the size correction", "known_error": "As it's run here, against 16 measured levels of s and p elements on a site (13 in Si or Ge), this method was 0.10 eV off on average, or 10% of the gap (42% at worst), and mostly too high, where guessing mid-gap is 31% off. That passed our mark. It gave no value for 2 more. The tests of the method as it's run here weren't blind: the calculation, and our rules for which values count, were refined after results on those cases had been seen, though nothing was fitted to them."}, "values": {"host_band_gap_eV": 2.81, "stable_charges": [2, 0], "further_charges_may_be_stable": true, "transition_levels": [{"charges": "+2/0", "above_valence_band_eV": 0.16, "below_conduction_band_eV": 2.65}]}}}, "agreement": "The functionals r²SCAN+rVV10, HSE06 and DD-RSH-CAM disagree on whether this defect can turn positive (a donor level): in r²SCAN+rVV10 and HSE06 it is stable at a charge of 0; in DD-RSH-CAM at +2 and 0. A level counts here however deep it is, and needn't dope the crystal. Further charges may be stable in DD-RSH-CAM. No level has a value in two of them. These results aren't independent: the hybrids start from r²SCAN+rVV10's structures and spins, or from each other's, and try no other charge, and r²SCAN+rVV10 takes HSE06's band edges.", "formation_energy_from_the_elements_in_mid_gap": {"about": "The guest comes from its element at 0 K, and any atom that it replaces returns to its own, so no compound limits their chemical potentials. The Fermi level is in the middle of HSE06's gap, and each method has its own lowest charge there. The elements have r²SCAN's structures and magnetic orders in each method, but for weak moments and moves worth under 0.05 eV, and any change that r²SCAN found in a larger supercell is added in each. Unless it's noted otherwise, the r²SCAN and rev-vdW-DF2 values are VASP's, shifted by our DFT code's difference from it on single points in r²SCAN. The HSE06 value comes from the same code and supercells as its levels, with no dispersion forces. The rev-vdW-DF2 value comes from single points in VASP on r²SCAN's structures and spins, at each charge within 0.5 eV of the lowest in r²SCAN. HSE06's and rev-vdW-DF2's formation energies haven't been checked against measurements.", "r²SCAN+rVV10": {"program": "VASP, shifted towards our DFT code", "charge": 0, "energy_eV": 0.15}, "HSE06": {"program": "our DFT code", "charge": 0, "energy_eV": 0.12, "by_charge_with_fermi_level_at_valence_band_top_eV": {"0": 0.12}}, "rev-vdW-DF2": {"program": "VASP, shifted towards our DFT code", "charge": 0, "energy_eV": 0.22}, "agreement": {"on_the_sign": "they agree", "spread_eV": 0.1, "spread_as_percent_of_the_mean_size": 61}}, "explaining_quantities": {"about": "These are for the first supercell, and the charges that came out stable, except those whose energy is only an estimate. Each functional relaxes from the last one's structure, and stops once it's predicted to gain under 8 meV more (16 in r²SCAN, after its first step), so distances may be a few hundredths of an Å off its own minimum, or still the last one's. One k-point can split bonds that should be equal, by as much as 6% for a soft centre in a narrow gap, and so a splitting of that size doesn't show a real distortion. A guest's move off its site may be false too. Orbitals are Kohn–Sham ones at the supercell's one k-point, which misses the band edges, and count from that functional's own valence-band top with no correction for the cell's charge, so they aren't transition levels. The nearest atoms needn't all be bonded.", "host_band_edges_on_r²SCAN+rVV10's_structure_with_the_mean_potentials_aligned": {"r²SCAN+rVV10": {"valence_band_top_eV": 0.0, "conduction_band_bottom_eV": 1.6}, "HSE06": {"valence_band_top_eV": -0.38, "conduction_band_bottom_eV": 1.85}}, "host_static_permittivity_in_r²SCAN_principal_values": [8.5, 8.5, 9.1], "r²SCAN+rVV10": {"moments_and_shares": "within VASP's atomic spheres", "nearest_atoms_of_the_replaced_atom_Å": {"Cd": [2.53, 2.53, 2.53, 2.54]}, "by_charge": {"0": {"no_atom_moved_in_this_functional": true, "nearest_atoms_Å": {"Cd": [2.62, 2.62, 2.62, 2.62]}, "guest_off_its_site_Å": 0.02, "largest_move_of_a_host_atom_Å": 0.1, "the_cell's_moment_μB": 0, "highest_filled_orbital": {"eV": -0.14, "percent_on_the_guest": 6}, "lowest_empty_orbital": {"eV": 2.54, "percent_on_the_guest": 2}}}}, "HSE06": {"moments_and_shares": "Hirshfeld's and Voronoi's, in our DFT code", "nearest_atoms_of_the_replaced_atom_Å": {"Cd": [2.53, 2.53, 2.53, 2.54]}, "by_charge": {"0": {"no_atom_moved_in_this_functional": true, "nearest_atoms_Å": {"Cd": [2.62, 2.62, 2.62, 2.62]}, "guest_off_its_site_Å": 0.02, "largest_move_of_a_host_atom_Å": 0.1, "the_cell's_moment_μB": 0, "highest_filled_orbital": {"eV": -0.15, "percent_on_the_guest": 7}, "lowest_empty_orbital": {"eV": 3.18, "percent_on_the_guest": 2}}}}, "DD-RSH-CAM": {"moments_and_shares": "Hirshfeld's and Voronoi's, in our DFT code", "nearest_atoms_of_the_replaced_atom_Å": {"Cd": [2.53, 2.53, 2.53, 2.54]}, "by_charge": {"+2": {"nearest_atoms_Å": {"S": [2.25], "Cd": [2.71, 2.73, 2.74]}, "guest_off_its_site_Å": 0.93, "largest_move_of_a_host_atom_Å": 1.05, "the_cell's_moment_μB": 0, "highest_filled_orbital": {"eV": -0.25, "percent_on_the_guest": 3}, "lowest_empty_orbital": {"eV": 3.28, "percent_on_the_guest": 25}}, "0": {"no_atom_moved_in_this_functional": true, "nearest_atoms_Å": {"Cd": [2.62, 2.62, 2.62, 2.62]}, "guest_off_its_site_Å": 0.02, "largest_move_of_a_host_atom_Å": 0.1, "the_cell's_moment_μB": 0, "highest_filled_orbital": {"eV": -0.16, "percent_on_the_guest": 8}, "lowest_empty_orbital": {"eV": 3.81, "percent_on_the_guest": 2}}}}}, "structure": {"host": {"relaxed_in": "r²SCAN+rVV10", "relaxed_by": "our DFT code", "cell": {"a": 4.144, "c": 6.736}, "sites": [["Cd", "2b", "1/3", "2/3", 0], ["S", "2b", "1/3", "2/3", 0.3768]], "starting_structure": "a measured one from the Crystallography Open Database"}, "defect_in_r²SCAN+rVV10": {"supercell_vectors_Å": [[8.287, 0.0, -6.736], [-4.144, 7.177, -6.736], [4.144, 7.177, 6.736]], "the_16_nearest_atoms_from_the_guest_by_charge_Å": {"0": [["Cd", -2.14, -1.23, 0.85], ["Cd", 0.01, 2.47, 0.87], ["Cd", 2.13, -1.25, 0.87], ["Cd", -0.02, -0.01, -2.62], ["S", 2.06, -1.22, -3.39], ["S", -0.01, 2.4, -3.39], ["S", 2.06, -1.22, 3.4], ["S", -0.02, 2.39, 3.4], ["S", 4.16, 0.0, 0.01], ["S", -2.08, 3.6, 0.01], ["S", 2.08, 3.6, 0.0], ["S", 2.08, -3.61, -0.01], ["S", -2.1, -1.22, -3.38], ["S", -4.17, 0.0, -0.01], ["S", -2.09, -3.61, 0.01], ["S", -2.11, -1.22, 3.38]]}}}, "notes": {"on all the methods": ["Charges from +2 to −2 were calculated, in a supercell of 48 atoms whose images lie 10.7 Å apart. There, at one mean-value k-point, away from Γ, VASP relaxed 26 defect structures with PBEsol, and then, with r²SCAN+rVV10, the best at each charge that the defect held. A relaxation stops, often at its first step in the second functional, once it is predicted to gain under 4 meV more in the first or 8 meV in the second (16 after its first step), and that gain is counted. One that runs out of steps may have up to 50 meV left. The size correction (after Kumagai and Oba) uses a static permittivity of 8.5 to 9.1 by axis. Of the structures in PBEsol, 4 began from random distortions, at a charge of 0. Where PBEsol left other forms near the best there, the lowest few were relaxed in r²SCAN+rVV10 too. Last, one in PBEsol began from the best structure of a nearby charge. That stage found no clearly lower state that is counted.", "An electron that might trap itself beside it wasn't sought.", "Only the nearest neighbours are listed, so longer bonds may be left out.", "Every value leaves out spin–orbit coupling, which in r²SCAN+rVV10 hardly changes the host's gap.", "The host was relaxed with its symmetry kept. On a coarser k-mesh that both codes took, VASP's gap with the supercell's PAW files differs from our DFT code's in HSE06 by −0.007 eV (−0.3%), and in DD-RSH-CAM by +0.011 eV (+0.4%).", "DD-RSH-CAM's share of exact exchange comes from the electronic permittivity in r²SCAN, and wasn't made self-consistent. Fitted to the screening in the random-phase approximation on r²SCAN's bands, its inverse range is 1.25 Å⁻¹.", "The search can still miss a lower structure. In 91 settled defects of a random sample, twelve further random starting structures at each charge that they held lowered the least energy at some Fermi level by over 0.1 eV in 11, in r²SCAN's first supercell. The median of those falls was 0.4 eV (17% of the gap), and the largest 1.9 eV. Counting unstable charges too, 27 of 424 states fell by over 0.1 eV. This record's values include no such further random structures.", "To scale any error here, 0.1 eV is 4.5% of this crystal's gap in HSE06. The tests and other runs of ours that the methods' notes cite mostly used earlier builds of the programs."], "on r²SCAN+rVV10": ["Aligned by the mean electrostatic potential, HSE06's valence-band top lies 0.38 eV below r²SCAN+rVV10's, and its conduction-band bottom 0.26 eV above r²SCAN+rVV10's, whose gap is 1.60 eV with the supercell's settings. Unless it is said below, a deep level stays put while those edges move, so its depth changes by that edge's shift.", "With r²SCAN+rVV10, VASP also relaxed the states that are stable or nearly so in a larger supercell, of 96 atoms whose images lie 13.5 Å apart, and corrected them likewise. That changed their energies by 0.00 eV at 0. The results include those changes, while the structures are the first cell's. Any other charge takes the change of the nearest one that was repeated. Counting from the valence-band top, the first cell alone gave no level in the gap.", "The defect is neutral at every Fermi level, with no level in the gap. No positive state was found to be stable in the gap (though the crossing (+2/0) lies only 0.29 eV inside the valence band).", "At a charge of 0, it has 4 Cd at 2.62 Å, where S had 4 Cd at 2.53 Å.", "At a charge of +2 it or the atoms near it can rearrange, but the best such structure that was found misses being stable by 0.58 eV where it comes nearest: it has 1 S at 2.29 Å and 3 Cd at 2.73 Å, where S had 4 Cd at 2.53 Å (of which 1 Cd is now 3.84 Å away), and lies 0.9 Å off the site, and one S atom has moved 1.0 Å towards the defect's site.", "The chemical potentials rest on energies at 0 K in r²SCAN+rVV10, by our DFT code, of the elements, the host and any competing phases, each relaxed within its symmetry and searched for lower magnetic states in small cells. Those phases were picked from lists of known and predicted crystals by earlier calculations and learned potentials' estimates, so one may have been missed. Unmeasured cells that seem to be only the host with a little of the guest weren't counted.", "The formation energy depends only on the difference between the two chemical potentials, and other pairs may give the same."], "on HSE06": ["Our DFT code then relaxed the perfect cell and two of the defect's structures in HSE06, on the same lattice but without dispersion forces. The perfect cell's atoms hardly moved. The valence-band top and the gap of 2.23 eV are HSE06's by our DFT code for the crystal's own cell, whose atoms were relaxed likewise, but on a k-mesh and with its symmetry kept. That hardly changed the gap.", "At each structure's end our DFT code searched for a lower electronic state, with the net spin free. The atoms were held in that search, so it can miss a state that is lower only once they have moved. For the states that count it found none more than 0.03 eV lower.", "With r²SCAN+rVV10, VASP also relaxed the states that are stable or nearly so in a larger supercell, of 96 atoms whose images lie 13.5 Å apart, and corrected them likewise. That changed their energies by 0.00 eV at 0. HSE06 wasn't run in that cell, and its energies at those charges are given the same changes. Any other charge takes the change of the nearest one that was repeated.", "The defect is neutral at every Fermi level, with no level found in the gap. No positive state was found to be stable in the gap (though the crossing (+2/0) lies only 0.17 eV inside the valence band). No negative state was found to be stable in the gap.", "Counting from the valence-band top, the study from r²SCAN+rVV10's energies, in the same gap, has no level in the gap.", "At a charge of 0, it has 4 Cd at 2.62 Å, where S had 4 Cd at 2.53 Å.", "At a charge of +2 it can rearrange, but the best such structure that was found misses being stable by 0.33 eV where it comes nearest: it has 1 S at 2.26 Å and 3 Cd at 2.71 to 2.74 Å, where S had 4 Cd at 2.53 Å (of which 1 Cd is now 3.89 Å away), and lies 0.9 Å off the site, and one S atom has moved 1.0 Å towards the defect's site.", "The defect's own relaxation in HSE06 gained 0.01 eV at +2 and 0.00 eV at 0."], "on DD-RSH-CAM": ["Our DFT code then relaxed the perfect cell and two of the defect's structures in DD-RSH-CAM, on the same lattice but without dispersion forces. The perfect cell's atoms hardly moved. The valence-band top and the gap of 2.81 eV are DD-RSH-CAM's by our DFT code for the crystal's own cell, whose atoms were relaxed likewise, but on a k-mesh and with its symmetry kept. That hardly changed the gap. DD-RSH-CAM's share of exact exchange falls from 100% at short range to 18% at long range, which is the inverse of the crystal's electronic permittivity, and is half way between at 0.4 Å.", "At each structure's end our DFT code searched for a lower electronic state, with the net spin free. The atoms were held in that search, so it can miss a state that is lower only once they have moved. For the states that count it found none more than 0.03 eV lower.", "With r²SCAN+rVV10, VASP also relaxed the states that are stable or nearly so in a larger supercell, of 96 atoms whose images lie 13.5 Å apart, and corrected them likewise. That changed their energies by 0.00 eV at 0. DD-RSH-CAM wasn't run in that cell, and its energies at those charges are given the same changes. Any other charge takes the change of the nearest one that was repeated.", "As the Fermi level rises through the gap, the defect's charge goes from +2 to 0. (+2/0) lies 0.16 eV above the valence-band top and 2.65 eV below the conduction-band bottom. It takes more than one electron at once, and there the charge +1 lies at most 0.16 eV higher (which is what a free hole adds to the charge of 0), so the size of any negative U isn't known. No negative state was found to be stable in the gap.", "Counting from the valence-band top, the study from r²SCAN+rVV10's energies, in HSE06's gap of 2.2 eV, has no level in the gap.", "At a charge of 0, it has 4 Cd at 2.62 Å, where S had 4 Cd at 2.53 Å. At a charge of +2, it has 1 S at 2.25 Å and 3 Cd at 2.71 to 2.74 Å, where S had 4 Cd at 2.53 Å (of which 1 Cd is now 3.87 Å away), and lies 0.9 Å off the site, and one S atom has moved 1.1 Å towards the defect's site.", "The defect's own relaxation in DD-RSH-CAM gained 0.01 eV at +2 and 0.00 eV at 0.", "That near the valence-band top, and at so high a charge, (+2/0) may not lie in the gap at all, given the error of the correction for the cell's size."]}, "run_times": ["HSE06 single point, with a search for lower states, in our DFT code (48 atoms): 164 s on 8 vCPUs (AMD EPYC).", "HSE06 relaxation, with a search for lower states, in our DFT code, 3 runs (48 atoms): 53 to 417 s each on 8 vCPUs (AMD EPYC, Intel Xeon).", "HSE06 band edges of the host in our DFT code (4 atoms): 5 s on 16 vCPUs (AMD EPYC).", "HSE06 relaxation of the host's own cell in our DFT code (4 atoms): 7 s on 8 vCPUs (AMD EPYC).", "DD-RSH-CAM single point, with a search for lower states, in our DFT code (48 atoms): 169 s on 8 vCPUs (AMD EPYC).", "DD-RSH-CAM relaxation, with a search for lower states, in our DFT code, 3 runs (48 atoms): 79 to 673 s each on 8 vCPUs (AMD EPYC, Intel Xeon).", "DD-RSH-CAM band edges of the host in our DFT code (4 atoms): 6 s on 16 vCPUs (AMD EPYC).", "DD-RSH-CAM relaxation of the host's own cell in our DFT code (4 atoms): 24 s on 8 vCPUs (Intel Xeon).", "HSE06 single point of a reference in our DFT code, 2 runs (3 to 32 atoms): 17 to 44 s each on 8 vCPUs (AMD EPYC).", "r²SCAN+rVV10 single point, with a search for lower states, in our DFT code, 2 runs (48 atoms): 34 to 39 s each on 8 vCPUs (AMD EPYC).", "r²SCAN+rVV10 single point of a reference in our DFT code, 2 runs (3 to 32 atoms): 3 to 9 s each on 8 vCPUs (AMD EPYC, Intel Xeon)."]}